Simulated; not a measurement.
{"material": "amorphous Si₈₆Ca₈B₆ oxynitride with 35% N", "nominal_atomic_percent": {"B": 2.3, "Ca": 3.07, "N": 21.58, "O": 40.08, "Si": 32.97}, "how_its_cells_were_made": "The learned potential PET-MAD-S 1.6 cooled 6 melts of about 100 atoms (starting temperature 4000 to 4500 K) at 110 to 120 K/ps, with its pressure corrected to DFT's, to 45% of their starting temperature, and then to 300 K in a few ps. VASP, in r²SCAN+rVV10 without spin, then relaxed each glass's atoms and volume at 0 K. Springs kept the hot anions from pairing. So fast a quench leaves more disorder than a real glass has, and the composition may really crystallise or unmix.", "cell": "Number 1 of 6. One cell's values scatter about the glass's.", "atoms_in_the_cell": {"B": 2, "Ca": 3, "N": 22, "O": 41, "Si": 34}, "structure": {"method": "A learned potential's quench, last relaxed in r²SCAN+rVV10 by our DFT code.", "cubic_cell_side_angstrom": 10.982, "positions_angstrom": {"B": [[2.65, 7.6, 5.58], [2.73, 6.21, 0.96]], "Ca": [[5.87, 4.0, 2.21], [5.16, 7.68, 3.34], [2.86, 10.83, 0.84]], "N": [[0.61, 0.68, 1.52], [1.05, 3.25, 0.5], [7.0, 7.48, 7.19], [7.78, 6.01, 5.41], [2.58, 8.16, 8.76], [9.8, 2.78, 8.36], [7.75, 4.96, 8.34], [2.78, 2.91, 2.91], [2.62, 10.3, 6.88], [1.43, 7.54, 6.29], [3.26, 10.78, 9.63], [9.57, 8.13, 5.44], [3.2, 4.89, 1.59], [2.23, 5.74, 8.52], [7.0, 8.68, 4.59], [5.88, 1.07, 9.58], [6.48, 8.13, 1.48], [9.13, 6.87, 3.11], [5.09, 9.45, 8.49], [6.88, 0.67, 4.86], [2.84, 0.32, 4.07], [2.91, 8.57, 4.5]], "O": [[0.69, 0.63, 8.74], [0.69, 2.85, 4.53], [4.96, 6.76, 8.7], [7.92, 4.92, 2.63], [5.56, 3.76, 9.93], [10.5, 4.96, 9.76], [4.34, 2.23, 5.35], [4.3, 4.99, 4.15], [0.65, 4.69, 6.5], [9.94, 4.67, 4.48], [8.45, 1.74, 2.77], [5.1, 10.19, 0.4], [5.64, 5.03, 6.56], [8.22, 3.95, 10.45], [1.57, 9.52, 2.3], [0.16, 0.2, 4.17], [7.03, 8.12, 9.77], [1.63, 3.04, 8.27], [6.42, 5.82, 10.95], [0.6, 1.32, 6.53], [0.57, 7.6, 3.65], [10.2, 4.92, 1.4], [2.86, 7.21, 2.17], [7.55, 10.82, 1.19], [7.03, 3.07, 4.56], [5.12, 1.9, 3.15], [9.37, 1.85, 0.46], [3.59, 6.65, 10.9], [9.99, 9.48, 2.81], [3.92, 2.38, 0.44], [10.79, 7.48, 8.04], [1.65, 5.17, 4.07], [1.35, 6.07, 0.47], [4.87, 10.1, 5.47], [10.91, 9.84, 6.91], [3.75, 6.8, 5.9], [8.65, 6.81, 0.43], [3.16, 4.25, 6.46], [6.64, 2.33, 0.88], [9.38, 1.82, 5.24], [5.6, 10.1, 2.95]], "Si": [[3.56, 1.75, 3.87], [6.2, 10.11, 4.53], [0.32, 4.88, 0.19], [4.97, 10.7, 9.74], [5.78, 1.98, 4.68], [7.07, 5.74, 6.96], [0.29, 10.52, 2.67], [10.95, 1.52, 5.02], [3.35, 9.66, 8.39], [1.44, 7.18, 7.99], [8.64, 5.54, 4.07], [7.82, 7.78, 5.69], [10.94, 1.96, 0.81], [3.45, 6.78, 9.32], [3.27, 10.18, 5.21], [1.93, 4.42, 7.51], [6.89, 4.69, 9.85], [2.74, 3.26, 1.19], [5.47, 2.27, 10.57], [8.99, 5.93, 1.71], [8.08, 1.76, 4.34], [7.96, 1.4, 1.24], [0.47, 4.41, 4.91], [10.83, 8.25, 6.56], [10.01, 8.13, 3.74], [2.92, 4.58, 3.25], [7.09, 7.32, 0.19], [1.97, 8.17, 3.12], [1.08, 10.87, 7.32], [6.03, 8.05, 8.48], [9.2, 4.12, 9.11], [0.28, 2.13, 8.18], [4.24, 5.25, 5.84], [6.28, 9.79, 1.47]]}}, "density": {"method": "The volume that VASP's r²SCAN+rVV10 gave after the learned potential's quench.", "known_error": "It was 4% from the measured density (root mean square) in 45 oxide glasses and dense films.", "g_per_cm3": 2.58}, "thermal_conductivity": {"method": "Calculated by the harmonic theory of Allen and Feldman, in r²SCAN+rVV10 without spin, by our plane-wave PAW DFT code. That relaxed the cell's atoms again at its volume, to 0.003 eV/Å, and found its force constants by perturbation theory, at 500 eV and Γ. They were interpolated to 4×4×4 wavevectors, with the long-ranged forces of the Born charges. A mode's diffusivity sums its couplings to the others by the heat flux, and we gave that sum's delta function a Gaussian's standard deviation of 1.6 meV, which is four spacings of the lower half of the modes. The modes have Bose–Einstein statistics, and the structure is frozen at every temperature. Anharmonicity, the long free paths of sound waves, any electrons' heat and a film's interfaces are left out.", "known_error": "It usually reads low, and it failed its check on films. For about 55 bulk oxide glasses at room temperature, it gave a median 0.8 of the measured value, and 0.65 to 1.1 for eight in ten. About a quarter of those were measured as diffusivities, which we multiplied by our own heat capacities. For 19 oxide and nitride films the median was 0.8 too, but that range was 0.5 to 1.6, and it predicted the changes between one laboratory's films no better than assuming none. In–Zn and In–Ga–Zn oxides read 0.45 to 0.75, and no oxide of Hf or Zr could be checked. Other temperatures are nearly unchecked, and the cold values can be much lower still, as Si₃N₄'s was at 100 K.", "at_300_k_w_per_m_k": 0.947, "along_x_y_and_z_at_300_k_w_per_m_k": [0.989, 1.01, 0.843], "by_temperature_w_per_m_k": {"100 K": 0.414, "150 K": 0.613, "200 K": 0.758, "250 K": 0.865, "300 K": 0.947, "400 K": 1.06, "500 K": 1.13, "600 K": 1.18}}, "dielectric_response": {"method": "Perturbation theory in r²SCAN+rVV10 by our DFT code, on a shifted 2×2×2 mesh, with the ions' part from the harmonic modes at Γ. One soft mode can dominate that part in a cell.", "known_error": "These weren't themselves checked against measurements. In 356 oxide cells both constants were a median 2% above those of a method in VASP, whose static constant erred by about 25% against measured oxides. That one was 1.6 to 1.8 times too high for five of nine films with much La or Zr, and only 0.4 to 0.6 of the four highest measured constants, those of Nb₂O₅, SrTa₂O₆, LaLuO₃ and a bismuth borate.", "electronic_dielectric_constant": 2.84, "static_dielectric_constant": 6.3, "mean_born_charges_e": {"B": 2.4, "Ca": 2.4, "N": -2.08, "O": -1.77, "Si": 3.13}}, "run_times": ["r²SCAN+rVV10 relaxation, perturbation theory with a field and Allen–Feldman sums in our DFT code (102 atoms): 326 s on 16 vCPUs (AMD EPYC)."]}